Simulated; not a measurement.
{"formula": "AgPdF4", "space_group": "I4/mcm", "property": "plasma frequency and Fermi velocity", "method": {"name": "r²SCAN", "program": "The DFT code and BoltzTraP2 26.3.1", "known_error": "In our tests on 28 metals, its plasma frequencies missed the measured ones by 13% in the median and were mostly too high, most of all in the magnets Fe and FeSn, at 1.7 and 2.6 times the measured."}, "notes": ["BoltzTraP2 interpolated the bands from 851 irreducible k-points. The sums over the Fermi surface are at 300 K, without spin–orbit coupling. The plasma frequency is Drude's, unscreened. All electrons are taken to have one mean free path λ, which isn't calculated. Correlations that make electrons heavier are left out.", "These are the figures of the magnetic order that is given, and can change much with that order.", "The remaining notes are on the crystal's structure and ground state.", "Without a U, r²SCAN can turn an insulating oxide or halide with moments into a metal.", "r²SCAN can give a metal moments that are too large, or that the real one lacks, and can choose the wrong order."], "caution": "The crystal's structure or ground state is in some doubt; see the notes after the results.", "structure": {"cell": {"a": 5.407, "c": 11.031}, "sites": [["Ag", "4a", 0, 0, 0.25], ["Pd", "4d", 0, 0.5, 0], ["F", "16l", 0.1902, 0.6902, 0.1183]], "relaxed_in": "r²SCAN", "starting_structure": "a calculated one from the Open Quantum Materials Database"}, "values": {"plasma_frequency_eV": 0.73, "rms_fermi_velocity_1e5_m_per_s": 0.75, "resistivity_times_mean_free_path_1e-16_ohm_m2": 75.4, "lowest_plasma_frequency_eV": 0.63, "highest_plasma_frequency_eV": 0.89, "resistivity_times_mean_free_path_along_best_axis_1e-16_ohm_m2": 54.6, "resistivity_times_mean_free_path_along_worst_axis_1e-16_ohm_m2": 93.2, "spin_polarisation_of_current_percent": -99}, "ground_state": {"method": "r²SCAN", "program": "dft", "energy_above_hull_meV_per_atom": 55, "magnetic_order": "ferromagnetic", "kind_of_order_is_decided_in_this_method": false}, "notes_on_the_results": {"notes": ["The plasma frequency is 0.63 eV in the ab plane and 0.89 along c, with a root mean square of 0.73.", "The resistivity times λ is 93.2 × 10⁻¹⁶ Ω m² in the ab plane and 54.6 along c, with a harmonic mean of 75.4.", "The mean plasma frequency is 0.04 eV for the majority spin and 0.73 eV for the minority spin, which add in squares. In these sums the two spins have 0.00 and 0.48 states per eV and atom. With one relaxation time, the current's spin polarisation is 99%, in favour of the minority spin.", "The remaining notes are on the crystal's structure and ground state.", "Another structure of this formula, one from Alexandria in space group P2_1/c, lies 44 meV per atom below the crystal.", "The magnetic order is undecided, since the lowest states are too close to rank with confidence."]}, "run_times": {"this_property": ["r²SCAN single point with band energies, 8 runs (12 atoms, 600 k-points, spin-polarised): from 17 s (bands at 50 k-points) to 35 s (bands at 320 k-points) on 16 vCPUs (AMD EPYC), summing to 3.6 min.", "BoltzTraP2, band interpolation and Boltzmann transport, 4 runs (12 atoms): from 5 s (9 bands, 50 irreducible k-points) to 8 s (10 bands, 851 irreducible k-points) on 4 vCPUs (AMD EPYC), summing to 26 s.", "Together these used 59 vCPU-minutes."]}}